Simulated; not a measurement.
{"step": "COOH* → CO* + OH*", "face": "NiSi₂(111)", "about": "Part of a network of reactions for the thermal atomic layer deposition of NiSi2 on itself. The slab was cut from the crystal at rev-vdW-DF2's lattice (a = 5.437 Å), and is 10.9 Å thick, with its lowest 50% of atoms held and Si outermost. In rev-vdW-DF2 it had the lowest surface energy of 18 endings of 9 low-index faces that aren't polar, each in its smallest cell, at chemical potentials midway between those of the film's equilibria with its two neighbouring solids. In rev-vdW-DF2's tests of this slab with Cl, CO and an adatom, a finer k-mesh than the energies' moved an energy of adsorption by up to 0.02 eV (2.5%), a wider cell (where the site was the same) by 0.009 eV (1.1%), and more held layers by 0.01 eV (1.2%), where the percentages are of those energies' mean size.", "method": "Plane-wave PAW DFT in our DFT code. rev-vdW-DF2 made the structures and vibrations, from starts that learned potentials proposed, and r²SCAN+rVV10, optB88-vdW and RPBE are single points on those structures. optB88-vdW is close kin to rev-vdW-DF2, so their agreement shows little, and RPBE has no dispersion, so it binds large fragments too weakly. A star marks what is adsorbed. Each fragment is alone in its cell on a clean face, where a film that grows is crowded and rough. Energies are electronic, with no zero-point energy unless they say so. The slab is Ni36Si72, with its lowest 54 atoms held, in a cell of 1.15 nm² by 27.5 Å, with a dipole correction. Its k-mesh is 2×2 shifted for structures and 3×3 shifted for energies, which are extrapolated from a Gaussian smearing of 0.2 eV. Each energy had a search for lower electronic states. rev-vdW-DF2's also tested for a magnet, and the other methods have spin only where it found one. Wavenumbers are with the slab held still, so by the reduced mass the stretch of a bond to one of its atoms is too low, by up to about half where that atom is much the lighter. Reactants and products are each at their lowest found, and apart, from runs that aren't among those timed here. Atoms count as bonded within 1.22 times the sum of their covalent radii plus 0.1 Å, and hollows of different stacking aren't told apart.", "search": "The learned potential PET-MAD began 18 scans and 40 guesses with the bonds half made, and refined the lowest, which it also tried at 24 other places. Another learned potential climbed from 32 copies of the lowest tops. DFT tried 3 of the lowest paths, and a lower one may exist. Moves between sites and conformers are taken to be faster than the step. One calculator jumped between all these structures, which is the likely cause of any warning on its trajectory's energy.", "known_errors": ["Against 15 barriers of small molecules on Ru, Rh, Ir and NiAl, derived from measurements (three are those of functionals that match molecular beams, one of them RPBE), the mean absolute error was 0.41 eV (46% of the mean size) in rev-vdW-DF2, 0.50 (55%) in r²SCAN+rVV10, 0.35 (39%) in optB88-vdW and 0.16 (18%) in RPBE. On average rev-vdW-DF2 put the 7 from the gas 0.56 eV (77%) too low, the 5 splittings on the surface 0.29 eV (31%) too low and the 3 recombinations 0.28 eV (22%) too high. In rev-vdW-DF2, 29 differences between them of over 0.2 eV (0.87 on average) were 58% off, and 86% had the right sign. So rev-vdW-DF2 missed our pass mark (0.2 eV and 25%, with differences under 50% off and 85% right in sign). RPBE met it. Trends between faces are barely tested. No measured case had a halogen, a precursor or a large ligand, or was on Mo or a silicide.", "A random 162 steps were searched again on PET-MAD alone, about three times as hard and from another seed. In rev-vdW-DF2 its top was over 0.1 eV lower (about 14% of a typical barrier) in 24, and that much higher in 11. Only 10 of the lower ones were converged saddles that lead to the products, and those were at most 0.5 eV lower.", "As a test of the program alone, VASP made r²SCAN+rVV10 single points on the same structures for 1099 steps of smaller fragments without spin. Its barriers differed from our DFT code's by a mean 0.004 eV (0.6% of their mean size), and by at most 0.03."], "outcome": "The top is a saddle that was converged on DFT's forces, with a negative curvature along its mode. DFT relaxations from its two sides gave the structures before and after it. Those could stop at 0.05 eV/Å, so either may be a shelf and no true minimum.", "top_above_the_reactants_eV": {"rev-vdW-DF2": 0.64, "r²SCAN+rVV10": 0.73, "optB88-vdW": 0.63, "RPBE": 0.74, "range": "0.11 eV, 16% of their mean size (0.10 eV without RPBE)"}, "reaction_energy_eV": {"rev-vdW-DF2": -0.35, "r²SCAN+rVV10": -0.43, "optB88-vdW": -0.41, "RPBE": -0.38, "range": "0.08 eV, 20% of their mean size (0.08 eV without RPBE)", "signs": "agree"}, "rates": {"about": "By transition-state theory, at kT/h over the highest in free energy of the top and the two sides, with no tunnelling, diffusion or count of equivalent paths. Where two fragments meet, a constant is per site, and is to be multiplied by both coverages. The adsorbate's atoms vibrate harmonically on a rigid slab, with imaginary modes and those under 50 cm⁻¹ raised to that, which understates the entropy of what is loosely bound.", "°C": [200, 300, 400], "forward": {"rev-vdW-DF2_zero_point_change_to_the_top_eV": -0.07, "rev-vdW-DF2_prefactor_over_the_top_at_300_°C_per_s": "1.9e+12", "log10_rate_constant_per_s": {"rev-vdW-DF2": [6.1, 7.2, 8.0], "r²SCAN+rVV10": [5.2, 6.4, 7.4], "optB88-vdW": [6.2, 7.3, 8.1], "RPBE": [5.0, 6.4, 7.3], "range": [1.2, 0.9, 0.8], "range_without_RPBE": [1.0, 0.9, 0.7]}}, "backward": {"rev-vdW-DF2_zero_point_change_to_the_top_eV": 0.02, "rev-vdW-DF2_prefactor_over_the_top_at_300_°C_per_s": "3.6e+11", "log10_rate_constant_per_s": {"rev-vdW-DF2": [0.8, 2.6, 3.9], "r²SCAN+rVV10": [-1.0, 1.2, 2.7], "optB88-vdW": [0.3, 2.2, 3.6], "RPBE": [-0.6, 1.5, 3.0], "range": [1.8, 1.4, 1.2], "range_without_RPBE": [1.8, 1.4, 1.2]}}}, "in_rev-vdW-DF2": {"apart": {"COOH*": "C to 1 Si", "CO*": "C to 1 Si", "OH*": "O to 1 Si"}, "along_the_path": {"before": {"eV_against_the_top_on_the_structures_mesh": -0.64, "parting_C2–O3_Å": 1.36, "bonded": "C to 1 Si"}, "top": {"eV_against_the_top_on_the_structures_mesh": 0.0, "parting_C2–O3_Å": 1.6, "bonded": "C to 1 Si; O to 1 Si"}, "after": {"eV_against_the_top_on_the_structures_mesh": -1.02, "parting_C2–O3_Å": 3.56, "bonded": "C to 1 Si; O to 1 Si"}}, "at_the_top": {"bonds_to_the_slab_Å": {"C2–Si(s)": [1.96], "O3–Si(s)": [2.07]}, "own_bonds_Å": {"O1–C2": 1.18, "C2–O3": 1.6, "O3–H4": 0.98}, "bader_charge_e": -0.84, "bader_charges_e": {"O1": -1.1, "C2": 0.79, "O3": -1.09, "H4": 0.57}, "work_function_eV": {"clean": 4.74, "with_it": 4.63}, "largest_move_of_a_slab_atom_Å": 0.18, "wavenumbers_cm-1": "276i 48 129 187 265 291 361 468 677 1087 1799 3532", "structure_Å": "O1 0.00 0.00 2.91; C2 0.42 0.15 1.81; O3 2.01 0.14 1.71; H4 2.35 -0.28 2.54; Si(s) -0.35 0.34 0.02; Si(s) 3.23 0.31 0.05"}}, "run_times": ["a search for a fragment's poses with the learned potential PET-MAD (112 atoms): 933 s on 16 vCPUs (AMD EPYC).", "a search for a step's saddles with the learned potential PET-MAD (112 atoms): 1,323 s on 16 vCPUs (AMD EPYC).", "rev-vdW-DF2 search for a saddle and its ends in our DFT code, with the learned potential PET-MAD choosing the steps, 2 runs (112 atoms): 524 to 900 s each on 16 vCPUs (AMD EPYC).", "rev-vdW-DF2 relaxation of a slab in our DFT code (108 atoms): 33 s on 16 vCPUs (AMD EPYC).", "rev-vdW-DF2 single point on a slab in our DFT code, with a search for lower electronic states, 3 runs (108 to 112 atoms): 26 to 371 s each on 16 vCPUs (AMD EPYC).", "r²SCAN+rVV10 single point on a slab in our DFT code, with a search for lower electronic states, 2 runs (108 to 112 atoms): 128 to 368 s each on 16 vCPUs (AMD EPYC, Intel Xeon).", "optB88-vdW single point on a slab in our DFT code, with a search for lower electronic states, 2 runs (108 to 112 atoms): 47 to 93 s each on 16 vCPUs (AMD EPYC).", "RPBE single point on a slab in our DFT code, with a search for lower electronic states, 2 runs (108 to 112 atoms): 45 to 69 s each on 16 vCPUs (AMD EPYC).", "searches for saddles and their ends with a learned potential, and not DFT (112 atoms): 26 s on one shared H100.", "rev-vdW-DF2 force constants of an adsorbate by finite differences in our DFT code (112 atoms): 455 s on 16 vCPUs (AMD EPYC)."]}